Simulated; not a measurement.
{"material": "amorphous Si₅₈Al₄₂ oxynitride with 18% N", "nominal_atomic_percent": {"Al": 15.9, "N": 11.19, "O": 50.97, "Si": 21.95}, "how_its_cells_were_made": "The learned potential PET-MAD-S 1.6 cooled 6 melts of about 99 atoms (starting temperature 4000 to 4300 K) at 88 to 95 K/ps, with its pressure corrected to DFT's, to 45% of their starting temperature, and then to 300 K in a few ps. VASP, in r²SCAN+rVV10 without spin, then relaxed each glass's atoms and volume at 0 K. Springs kept the hot anions from pairing. So fast a quench leaves more disorder than a real glass has, and the composition may really crystallise or unmix.", "cell": "Number 4 of 6. One cell's values scatter about the glass's.", "atoms_in_the_cell": {"Al": 15, "N": 11, "O": 50, "Si": 22}, "structure": {"method": "A learned potential's quench, last relaxed in r²SCAN+rVV10 by our DFT code.", "cubic_cell_side_angstrom": 10.551, "positions_angstrom": {"Al": [[8.27, 1.08, 5.05], [0.89, 2.11, 5.76], [1.28, 2.96, 8.84], [4.11, 2.42, 9.76], [1.86, 8.98, 10.36], [5.58, 9.5, 6.85], [2.24, 0.08, 4.68], [3.09, 0.39, 7.82], [8.82, 9.93, 7.6], [8.11, 4.89, 2.1], [4.71, 1.43, 2.25], [4.08, 7.09, 1.5], [2.57, 4.05, 0.99], [6.32, 6.9, 7.55], [0.6, 5.58, 2.94]], "N": [[2.2, 9.01, 3.99], [7.03, 5.63, 8.66], [0.95, 4.18, 1.76], [8.0, 1.31, 10.16], [0.6, 3.22, 7.21], [0.04, 2.55, 10.09], [2.9, 4.92, 6.84], [3.12, 6.97, 5.5], [0.67, 5.77, 4.85], [4.62, 7.78, 3.11], [8.72, 3.27, 1.52]], "O": [[2.1, 0.65, 6.38], [1.0, 6.82, 7.37], [3.68, 6.51, 8.77], [3.46, 1.09, 3.82], [1.13, 7.14, 2.31], [4.43, 3.08, 3.13], [7.81, 7.86, 9.75], [9.76, 0.65, 8.24], [3.55, 2.54, 0.86], [0.56, 8.38, 9.5], [6.23, 9.78, 10.42], [8.66, 9.99, 5.78], [3.04, 7.72, 0.2], [6.93, 9.11, 4.14], [0.62, 0.83, 4.43], [5.54, 5.82, 6.48], [8.82, 7.28, 5.01], [9.39, 8.32, 7.59], [9.29, 5.39, 3.35], [6.96, 8.29, 1.84], [6.44, 4.91, 2.66], [2.74, 1.83, 8.79], [4.42, 2.73, 5.76], [7.09, 10.36, 8.02], [8.68, 3.11, 8.23], [6.9, 8.24, 6.49], [8.96, 4.85, 6.14], [4.33, 5.05, 4.35], [10.31, 9.48, 2.9], [3.14, 9.44, 9.02], [4.76, 0.58, 7.16], [6.63, 1.28, 5.53], [6.28, 2.97, 7.53], [9.39, 2.29, 5.71], [9.71, 6.16, 9.07], [4.62, 4.05, 8.95], [1.75, 9.63, 1.37], [0.22, 1.5, 1.95], [5.24, 8.28, 8.2], [4.46, 9.23, 5.49], [6.24, 2.02, 1.66], [5.33, 1.3, 9.5], [3.89, 5.26, 1.7], [8.2, 5.9, 0.72], [6.69, 3.58, 10.25], [2.01, 3.07, 4.72], [8.67, 0.89, 3.42], [5.29, 7.45, 0.08], [2.3, 4.33, 9.63], [5.2, 10.31, 2.43]], "Si": [[1.74, 6.13, 6.11], [6.68, 0.46, 9.5], [9.31, 1.88, 9.21], [3.31, 5.0, 8.46], [5.58, 1.92, 6.52], [5.89, 8.96, 2.9], [10.19, 0.55, 3.09], [4.92, 4.65, 2.93], [10.46, 7.44, 8.39], [4.12, 5.65, 5.83], [3.49, 2.6, 4.45], [7.93, 8.58, 5.26], [9.54, 5.82, 4.96], [7.43, 2.5, 0.74], [3.61, 8.23, 4.48], [10.39, 2.94, 1.22], [1.2, 8.74, 2.63], [6.38, 4.07, 8.75], [8.23, 6.24, 9.73], [6.71, 8.33, 0.27], [9.53, 3.48, 6.88], [4.09, 7.95, 9.39]]}}, "density": {"method": "The volume that VASP's r²SCAN+rVV10 gave after the learned potential's quench.", "known_error": "It was 4% from the measured density (root mean square) in 45 oxide glasses and dense films.", "g_per_cm3": 2.79}, "thermal_conductivity": {"method": "Calculated by the harmonic theory of Allen and Feldman, in r²SCAN+rVV10 without spin, by our plane-wave PAW DFT code. That relaxed the cell's atoms again at its volume, to 0.003 eV/Å, and found its force constants by perturbation theory, at 500 eV and Γ. They were interpolated to 4×4×4 wavevectors, with the long-ranged forces of the Born charges. A mode's diffusivity sums its couplings to the others by the heat flux, and we gave that sum's delta function a Gaussian's standard deviation of 1.6 meV, which is four spacings of the lower half of the modes. The modes have Bose–Einstein statistics, and the structure is frozen at every temperature. Anharmonicity, the long free paths of sound waves, any electrons' heat and a film's interfaces are left out.", "known_error": "It usually reads low, and it failed its check on films. For about 55 bulk oxide glasses at room temperature, it gave a median 0.8 of the measured value, and 0.65 to 1.1 for eight in ten. About a quarter of those were measured as diffusivities, which we multiplied by our own heat capacities. For 19 oxide and nitride films the median was 0.8 too, but that range was 0.5 to 1.6, and it predicted the changes between one laboratory's films no better than assuming none. In–Zn and In–Ga–Zn oxides read 0.45 to 0.75, and no oxide of Hf or Zr could be checked. Other temperatures are nearly unchecked, and the cold values can be much lower still, as Si₃N₄'s was at 100 K.", "at_300_k_w_per_m_k": 1.15, "along_x_y_and_z_at_300_k_w_per_m_k": [1.12, 1.06, 1.27], "by_temperature_w_per_m_k": {"100 K": 0.485, "150 K": 0.733, "200 K": 0.915, "250 K": 1.05, "300 K": 1.15, "400 K": 1.28, "500 K": 1.36, "600 K": 1.41}}, "dielectric_response": {"method": "Perturbation theory in r²SCAN+rVV10 by our DFT code, on a shifted 2×2×2 mesh, with the ions' part from the harmonic modes at Γ. One soft mode can dominate that part in a cell.", "known_error": "These weren't themselves checked against measurements. In 356 oxide cells both constants were a median 2% above those of a method in VASP, whose static constant erred by about 25% against measured oxides. That one was 1.6 to 1.8 times too high for five of nine films with much La or Zr, and only 0.4 to 0.6 of the four highest measured constants, those of Nb₂O₅, SrTa₂O₆, LaLuO₃ and a bismuth borate.", "electronic_dielectric_constant": 2.77, "static_dielectric_constant": 6.41, "mean_born_charges_e": {"Al": 2.78, "N": -2.1, "O": -1.8, "Si": 3.24}}, "run_times": ["r²SCAN+rVV10 relaxation, perturbation theory with a field and Allen–Feldman sums in our DFT code (98 atoms): 334 s on 16 vCPUs (AMD EPYC)."]}